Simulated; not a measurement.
{"formula": "Rb3NaPu2O9", "space_group": "P-3m1", "property": "relaxed structure and formation energy", "method": {"name": "r²SCAN", "program": "dft", "known_error": "On compounds of Pa to Cm in our tests, with or without rVV10, it missed over 50 measured formation enthalpies by 0.07 to 0.08 eV per atom and 147 volumes by 2.2% on average."}, "notes": ["A learned potential took the relaxation's first steps, and DFT finished it. No distortion of lower symmetry was looked for, except any that an order of spins or orbitals brings, so the crystal may be unstable against one.", "The values with spin–orbit coupling rest on a further run, with no atom moved and the spins started along c. All the others leave it out. With Pa to Cm we haven't tested the coupling's effect on the formation energy against measurement, and it can differ much between functionals and between programs.", "The hull is built from a list of measured and predicted phases of these elements, in the same method. Most of those were relaxed by a learned potential and then loosely by DFT, which in a few left the potential's cell as it was.", "In our tests the cohesive energies of Th to Cm missed by up to 1 eV per atom.", "The density takes Pu's mass number as 244.", "A label such as Rb1 counts that element's sites, in the structure's order.", "The formation energy is relative to bcc Rb, bcc Na, distorted δ-Pu (not its usual form, antiferromagnetic in r²SCAN, unlike the real metal) and O₂ molecules.", "Our list of phases has no other structure of this formula, so none was compared.", "A partly filled 5f shell has several states in r²SCAN, and a calculation can end in one that is up to 0.1 eV per atom above the lowest, with another gap and another ranking of the magnetic orders.", "The moments on plutonium are the spins alone, without the orbital moment, which opposes the spin and is usually as large or larger. The real moments on plutonium, and their order, may be quite different, or they may vanish.", "Plutonium has no stable isotope, so this crystal is radioactive.", "With spin–orbit coupling a gap in r²SCAN is usually too narrow, so it needn't be nearer the real one than the gap without.", "r²SCAN can choose the wrong magnetic order, or give one to a crystal that really has none."], "values": {"formation_energy_eV_per_atom": -2.289, "energy_above_hull_meV_per_atom": 48, "cohesive_energy_eV_per_atom": 4.65, "band_gap_eV": 1.67, "gap_is_direct": true, "least_direct_gap_eV": 1.67, "density_g_per_cm3": 6.29, "volume_Å3_per_atom": 16.04, "magnetic_order": "antiferromagnetic", "kind_of_order_is_decided_in_this_method": true, "net_moment_μB_per_formula_unit": 0.0, "formation_energy_with_spin_orbit_eV_per_atom": -2.366, "band_gap_with_spin_orbit_eV": 1.22, "dimensions_of_bonding": 3, "is_polar": false, "nearest_neighbours_Å": {"Pu–O": 1.91, "Na–O": 2.43, "Rb–O": 3.01}, "neighbours": {"Rb1": "12 O (6 at 3.01 and 6 at 3.04 Å) [RbO₁₂ cuboctahedron]", "Rb2": "12 O (3 at 3.04, 6 at 3.06 and 3 at 3.15 Å) [RbO₁₂ cuboctahedron]", "Na": "6 O at 2.43 Å [NaO₆ octahedron]", "Pu": "6 O (3 at 1.91 and 3 at 2.12 Å) [PuO₆ octahedron, uneven bonds]", "O1": "2 Pu at 2.12 Å (180° apart) and 4 Rb (2 at 3.04 and 2 at 3.15 Å)", "O2": "1 Pu at 1.91 Å, 1 Na at 2.43 Å and 4 Rb (1 at 3.01, 1 at 3.04 and 2 at 3.06 Å)"}, "shortest_distances_of_other_pairs_Å": {"Rb–Na": 3.69, "Rb–Pu": 3.7}, "lowest_mixture_of_other_formulas": [{"formula": "Rb4NaPu3O12", "space_group": "Im-3m", "share_of_atoms": 0.857, "formation_energy_eV_per_atom": -2.488, "structure_is_from": "Alexandria"}, {"formula": "RbO2", "space_group": "Immm", "share_of_atoms": 0.086, "formation_energy_eV_per_atom": -0.936, "structure_is_by_analogy": true}, {"formula": "Na5PuO6", "space_group": "C2/m", "share_of_atoms": 0.057, "formation_energy_eV_per_atom": -2.166, "structure_is_by_analogy": true}], "energy_above_that_mixture_meV_per_atom": 48}, "structure": {"cell": {"a": 6.078, "c": 7.519}, "sites": [["Rb", "1a", 0, 0, 0], ["Rb", "2d", "1/3", "2/3", 0.3487], ["Na", "1b", 0, 0, 0.5], ["Pu", "2d", "1/3", "2/3", 0.8411], ["O", "3e", 0.5, 0, 0], ["O", "6i", 0.1846, 0.8154, 0.6949]], "relaxed_in": "r²SCAN", "before_relaxation": {"source": "a calculated one from the Alexandria database", "space_group": "P-3m1", "cell": {"a": 6.167, "c": 7.632}, "sites": [["Rb", "1a", 0, 0, 0], ["Rb", "2d", "1/3", "2/3", 0.3498], ["Na", "1b", 0, 0, 0.5], ["Pu", "2d", "1/3", "2/3", 0.8434], ["O", "3e", 0.5, 0, 0], ["O", "6i", 0.1852, 0.8148, 0.6968]]}}, "notes_on_the_results": {"notes": ["Through its 6 O, Na shares corners with 6 Pu. Through its 6 O, Pu shares corners with 3 Na and 3 Pu (Pu–O–Pu 180°). That count leaves out Rb.", "The band gap is direct, at A. r²SCAN puts the filled 5f levels of plutonium too high and the empty ones too low, so the real gap may be much wider than r²SCAN's, as it was by 1.5 to 2 eV in our tests of three dioxides."]}, "run_times": {"relaxation_and_ground_state": ["The learned potential PET-OMat, first guess at the structure, which DFT may not use (15 atoms): 9 s on 4 vCPUs (AMD EPYC).", "r²SCAN single point, 9 runs: from 4 s (15 atoms, 36 k-points, light settings) to 1.8 min (15 atoms, 144 k-points, spin-polarised) on 4 vCPUs, summing to 5.1 min.", "r²SCAN single point, 12 runs (spin-polarised): from 16 s (15 atoms, 36 k-points) to 64 s (30 atoms, 18 k-points, light settings) on 16 vCPUs (Intel Xeon), summing to 7.6 min.", "r²SCAN relaxation (15 atoms, 36 k-points, spin-polarised, 5 steps): 22 s on 16 vCPUs (Intel Xeon).", "r²SCAN single point with band energies, 2 runs (15 atoms, 144 k-points, spin-polarised): 35 s (bands at 11 k-points) and 44 s (bands at 38 k-points) on 16 vCPUs (Intel Xeon).", "r²SCAN single point with band energies (15 atoms, 36 k-points, bands at 8 k-points, spin-polarised): 51 s on 4 vCPUs (Intel Xeon).", "r²SCAN+SOC single point with band energies, 2 runs (15 atoms, 36 k-points): 72 s (bands at 8 k-points) and 3.9 min (with a search for the band edges over many further k-points) on 16 vCPUs (Intel Xeon).", "Together these used 4.2 vCPU-hours."]}}